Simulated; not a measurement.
{"formula": "VNiP", "space_group": "Pnma", "property": "barrier to an atom's migration", "of": {"atom": "Ni", "mechanism": "interstitial", "path": "the easiest"}, "method": {"name": "r²SCAN in a supercell, on paths from nudged elastic bands in the learned potential PET-OMat", "program": "The DFT code, with UPET 0.3.1 and ASE 3.30 for the paths", "known_error": ""}, "notes": ["The barrier is the least energy, above the lowest form of one isolated interstitial, at which the hops that were found join into an endless path. The energy to make the interstitial, its binding to other defects, and zero-point motion are left out.", "The supercell has 96 atoms and repeats every 9.1 Å, with the crystal's lattice held. The interstitial is neutral, since the crystal is a metal.", "The potential's own figures, the hops' lengths and the size corrections come from structures that the learned potential PET-OMat relaxed and DFT didn't. The potential was trained on PBE.", "Each energy has its own size correction, for the strain between the defect and its periodic copies, which the potential finds in a cell of 288 atoms.", "PET-OMat takes no spins as input, and learned mostly from parallel ones.", "The search follows a limited number of forms and hops, and can miss a lower path.", "Fixed settings of the search for hops, unless a run says otherwise: BFGS relaxes the defect's forms to 0.015 eV/Å or for 150 steps, whichever comes first. Each hop is first relaxed halfway along, in up to 5 of the roomiest ways past the atoms in between. Only hops that may bear on a barrier, and a few more, get a band, by one of those ways. Another way gets one only if its middle lies below that band's top, so a lower way can be missed. A band starts with 5 to 9 images between its ends, and has springs of 1 eV/Å² and the improved tangent. FIRE moves it to 0.3 eV/Å or for 25 steps, and then, with its top image climbing and looser limits for the others, to 0.04 eV/Å or for 80 steps. A band that passes a resting place is split there. A top image that hasn't settled is then moved on its own, by BFGS. A hop is given up if its ends relax to other places, if over 0.12 eV/Å is left on its top image, or if an atom jumps over 2.2 Å between images. In a larger cell BFGS relaxes each form and saddle to 0.01 eV/Å or for 110 steps, with a saddle kept from moving along its unstable mode, or along its band if none is found. It counts as lost there if its fastest atom's distance to one of its 4 nearest neighbours changes by over 0.3 Å. Any band still running 120 minutes into the search is stopped, and so is any relaxation at 180 minutes.", "Fixed settings of the denser bands in PET-OMat: up to 12 hops that still have no saddle, and may decide the easiest path or the barrier that was asked for, get such bands from two starts, and keep the lower. Those have 7 to 35 images between their ends, whatever number the run has set, and springs of 5 eV/Å². FIRE moves them whole for up to 250 steps, and only then do their top images climb, by BFGS. They are given up 220 minutes into the search, and in this potential the search's other two limits on time are 180 minutes longer than usual.", "Fixed settings of DFT's correction of a hop: it takes up to 10 quasi-Newton steps, which start from the potential's force constants and move no atom over 0.2 Å. They end once the next is predicted to change the energy by under 0.02 eV, or 0.06 after the last that is allowed, and that change is added. A saddle whose first forces reach 0.15 eV/Å (rms) is also tested by a step off it, if any step is left."], "caution": "Some of these results are doubtful; see the notes after them.", "values": {"barrier_eV": 0.69, "path_crosses_the_crystal": "along b", "hops_calculated_in_DFT": [{"between": "form C and form C", "atoms_move_by_Å": [2.19, 1.83], "saddle_above_the_lowest_form_eV": 0.69}, {"between": "form A and form A", "atoms_move_by_Å": [2.31, 1.64], "saddle_above_the_lowest_form_eV": 0.92}], "energy_above_the_lowest_form_eV": {"form A": 0.0, "form C": 0.5}, "neighbours_of_the_atom_that_moves_farthest": {"at_the_limiting_saddle": "2 P at 2.12 to 2.18 Å, 2 V at 2.13 Å and 3 Ni at 2.10 to 2.43 Å", "nearest_other_atom_there": "P at 2.69 Å", "nearest_P_there_had_they_not_moved": "1.96 to 2.08 Å", "nearest_P_when_it_is_on_its_lattice_site": "4 at 2.24 Å"}, "size_correction_in_the_barrier_eV": -0.03, "by_the_learned_potential_alone": {"barrier_eV": 0.66, "energies_along_the_limiting_hop_without_size_correction_eV": [0.57, 0.61, 0.69, 0.68, 0.68, 0.7, 0.67, 0.59, 0.57], "limiting_hop_bows_by_Å": 0.2}}, "structure": {"cell": {"a": 5.85, "b": 3.515, "c": 6.807}, "sites": [["V", "4c", 0.0273, 0.25, 0.1686], ["Ni", "4c", 0.1437, 0.25, 0.5649], ["P", "4c", 0.2654, 0.25, 0.8748]], "relaxed_in": "r²SCAN", "starting_structure": "a calculated one from the Materials Project"}, "ground_state": {"method": "r²SCAN", "program": "dft", "energy_above_hull_meV_per_atom": 0, "magnetic_order": "antiferromagnetic"}, "notes_on_the_results": {"notes": ["Those differ slightly, which adds to the error of any difference between the runs, and can by itself fail a check.", "As the potential relaxes it, without DFT, the interstitial can rest in several forms. Form A is at (0.11, 0.75, 0.17), with 2 P at 2.02 to 2.20 Å, 3 V at 2.19 to 2.52 Å and 2 Ni at 2.14 to 2.41 Å. Form B, which is 0.45 eV higher, is at (0.26, 0.25, 0.31), with 2 P at 2.06 Å, 2 V at 2.13 Å and 3 Ni at 2.20 to 2.49 Å. Form C, which is 0.58 eV higher, is at (0.30, 0.19, 0.20), with 2 V at 2.10 Å, 3 P at 2.12 to 2.37 Å and 2 Ni at 2.16 to 2.33 Å.", "As the potential relaxes it, form C has equivalent places 0.4 Å apart, which the search counts as one. No saddle was sought for the step between them, so if the path needs that step, the barrier may be higher.", "The supercell's net moment is 2.4 μB with the interstitial at rest, and 1.6 at the saddle. Each was started from one pattern of spins, and other states of the spins or orbitals, which weren't searched, could shift the barrier.", "On the potential's interstitial and saddle, r²SCAN found forces of 0.13 eV/Å (rms). Relaxing them in r²SCAN moved atoms by up to 0.10 Å. That took 2 steps for the interstitial and 1 step for the saddle.", "Of 39 candidate hops, the potential has a finished band for 32. The search dropped 2 of the 39 beforehand, for lying over about 5 eV halfway or for sliding to another resting place. With no correction for the cell's size, it has the limiting hop's top at 0.70 eV. The lowest hops that this calculation left to the potential are one from form B to form C, of 0.81 Å, with its top at 0.63 eV; one from form A to form B, in which 2 atoms move together, by 2.31 and 1.87 Å, at 0.70 eV; one from form A to form A, of 3.12 Å, at 0.87 eV. Those with no finished band include one from form B to form C, of 3.16 Å, whose roughly relaxed middle lies at 1.07 eV.", "By the potential alone, on structures that it relaxed and with its size corrections, joining hops into one network in the ab plane takes 0.07 eV more than its own easiest path.", "No barrier is given for all three directions, since DFT didn't settle the saddle in 10 steps from the learned potential's structure.", "In the supercell the potential has 0.70 eV for the saddle that limits its own easiest path, and on the same structures, with no atom moved, a second potential, MACE-MPA-0, has 0.57 eV.", "The remaining notes are on the crystal's structure and ground state.", "Only some starts reach its moments, and DFT often gives such a metal moments that the real one lacks, so this one's may not be real."]}, "run_times": {"this_property": ["The learned potential PET-OMat, relaxations and nudged elastic bands for an interstitial's hops, then single points of the smaller cell in MACE-MPA-0 (97 atoms, at least 32 paths, minima and saddles relaxed again with 289 atoms): 2.6 h on 16 vCPUs (AMD EPYC).", "The learned potential PET-OMat, finite-difference Hessian to precondition DFT's steps, 4 runs (97 atoms): 54 to 68 s each on 4 vCPUs, summing to 4.0 min.", "r²SCAN single point, 4 runs (97 atoms, 63 k-points, spin-polarised): 74 min to 1.7 h each on 32 vCPUs (AMD EPYC), summing to 5.5 h.", "r²SCAN single point, 6 runs (97 atoms, 63 k-points, spin-polarised): 8.5 to 26 min each on 16 vCPUs, summing to 76 min.", "Together these used 240 vCPU-hours."]}}